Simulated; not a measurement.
{"formula": "SrPd2Au4", "space_group": "I4/mmm", "property": "Mössbauer parameters", "of": {"nucleus": "197Au"}, "method": {"name": "r²SCAN", "program": "dft", "known_error": "Those of linear gold(I) were 11 to 38% too small, and those of square-planar gold(III) up to 1.9 mm/s off, most of all where the measured one is near zero."}, "notes": ["Spin–orbit coupling is left out, which can move the gradients at and beside Au. In our tests it moved some heavy elements' by next to nothing, and Bi's in Bi₂Se₃ by over half.", "The line was fitted to shifts from −1.47 to +2.45 mm/s, so one outside that range may be further off."], "structure": {"cell": {"a": 7.03, "c": 5.431}, "sites": [["Sr", "2a", 0, 0, 0], ["Pd", "4d", 0, 0.5, 0.25], ["Au", "8h", 0.3024, 0.3024, 0]], "relaxed_in": "r²SCAN", "starting_structure": "a calculated one from the Alexandria database"}, "values": {"sites": {"Au": {"isomer_shift_mm_per_s": null, "quadrupole_splitting_mm_per_s": 2.37, "Vzz_1e21_V_per_m2": 20.3, "asymmetry": 0.79, "Vzz_axis": "at right angles to c (towards a neighbouring Sr)"}}}, "ground_state": {"method": "r²SCAN", "program": "dft", "energy_above_hull_meV_per_atom": 20, "magnetic_order": "none"}, "notes_on_the_results": {"notes": ["The parameters are for atoms at rest. Velocities are for the γ ray of 77.3 keV. The splitting has the sign of eQVzz, for the ground level's tabulated quadrupole moment Q of +547 mb (Stone, IAEA, INDC(NDS)-0833, 2021).", "At Au the isomer shift comes out as +2.47 mm/s.", "By Löwdin's projections in the DFT code, Au's d orbitals hold 9.73 electrons, and dxy + dx²−y² − (dxz + dyz)/2 − dz² is −0.01, with z along the axis of Vzz. These counts move charge from anions to cations, so they compare only between sites with like neighbours, and to about 0.03 electron. A positive imbalance makes Vzz more positive, but uneven p orbitals, which aren't counted, often outweigh it.", "The isomer shift is against a source in Pt, from the density at the nucleus by a straight line that is fitted to the measured shifts of 12 sites. It misses those by nearly a fifth of their range, so the shift isn't given as a value."]}, "run_times": {"this_property": ["r²SCAN single point with electric field gradients (7 atoms, 2,880 k-points): 1.8 min on 4 vCPUs (Intel Xeon).", "r²SCAN single point with electric field gradients on a coarser k-mesh as a check (7 atoms, 1,372 k-points): 28 s on 4 vCPUs (Intel Xeon).", "r²SCAN single point (7 atoms, 9×9×9 k-mesh): 19 s on 4 vCPUs (AMD EPYC).", "Together these used 10 vCPU-minutes."]}}